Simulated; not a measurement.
{"formula": "CrMn3Ni12", "space_group": "P4/mmm", "property": "magnetic ground state among collinear orders", "method": {"name": "r²SCAN", "program": "dft", "known_error": "On metals of V to Ni other than oxides and halides in our tests, it told rightly whether a magnet has a net moment or is an antiferromagnet in 82 of 96, made strong magnets' net moments 14% too large on average, and gave moments to 13 of 22 that have no magnetic order. Its competing phases and elements may have used any of our builds. Put on one zero, their energies agreed within 0.13 meV per atom in nine of ten, but about one magnetic run in fifty ended in another state."}, "notes": ["The moments are spins alone, and a site's is that within a sphere whose radius is about 0.4 of its atom's shortest bond.", "A label such as Mn1 counts that element's sites, in the structure's order.", "The polarisation is averaged over about 0.1 eV.", "Moments that are too large can reverse the polarisation's sign, as they do in iron.", "r²SCAN puts the magnetic metals Cr, Fe and Co too low in energy beside many of their compounds, so one that has been made can seem unstable, most of all where that element is among its competing phases.", "In our tests r²SCAN made most magnetic metals' net moments too large, a few by over half. A weak moment can be several times too large, and even a large one may not be real."], "caution": "Some of these results are doubtful; see the notes after them.", "values": {"magnetic_order": "ferromagnetic", "kind_of_order_is_decided_in_this_method": true, "net_moment_μB_per_formula_unit": 20.11, "magnetisation_T": 1.32, "site_moments_μB": {"Cr": 2.31, "Mn1": 3.54, "Mn2": 3.55, "Ni1": 0.45, "Ni2": 0.73, "Ni3": 0.74, "Ni4": 0.54, "Ni5": 0.74}, "spin_polarisation_at_fermi_level_percent": 0, "list_of_orders": [{"order": "parallel spins", "energy_meV_per_magnetic_atom": 0}, {"order": "Cr opposed to Mn (spins opposed in none of the Cr–Cr pairs at 3.54 Å, all of the Cr–Mn2 pairs at 3.54 Å and none of the Mn1–Mn2 pairs at 3.55 Å)", "energy_meV_per_magnetic_atom": 16.3}, {"order": "spins opposed in none of the Cr–Cr pairs at 3.54 Å, half of the Cr–Mn2 pairs at 3.54 Å and half of the Mn1–Mn2 pairs at 3.55 Å", "energy_meV_per_magnetic_atom": 36}, {"order": "spins opposed in all of the Cr–Cr pairs at 3.54 Å, all of the Cr–Mn2 pairs at 3.54 Å and none of the Mn1–Mn2 pairs at 3.55 Å", "energy_meV_per_magnetic_atom": 78}]}, "structure": {"cell": {"a": 3.54, "c": 14.176}, "sites": [["Cr", "1a", 0, 0, 0], ["Mn", "1b", 0, 0, 0.5], ["Mn", "2g", 0, 0, 0.2499], ["Ni", "1c", 0.5, 0.5, 0], ["Ni", "1d", 0.5, 0.5, 0.5], ["Ni", "2h", 0.5, 0.5, 0.249], ["Ni", "4i", 0, 0.5, 0.1235], ["Ni", "4i", 0, 0.5, 0.3746]], "relaxed_in": "r²SCAN", "starting_structure": "a calculated one from the Alexandria database"}, "ground_state": {"method": "r²SCAN", "program": "dft", "energy_above_hull_meV_per_atom": 8}, "notes_on_the_results": {"notes": ["By their coarse meshes of k-points, the list's energies can be several meV off.", "This is the lowest state found from 14 collinear starts. The list's distances and energies, per magnetic atom, are from rougher runs with fewer k-points, on the structure relaxed from parallel spins. With the two compared states relaxed and with the full k-points, the best other state lies 14.5 meV per magnetic atom higher. The list leaves out further states, from +46 up. The atoms that count as magnetic here are all of the Cr, all of the Mn and 11/12 of the Ni."]}}